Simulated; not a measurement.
{"pair": "V–Sb", "atomic_numbers": [23, 51], "series": ["Short-range repulsion between V and another atom", "Short-range repulsion between Sb and another atom"], "about": "The energy of two neutral atoms as they're pushed together, over that of the separate atoms in the same method. It sets how an ion scatters and slows in plasma etching, sputtering and implantation. Each value is that of the lowest electronic state found with the nuclei at rest. A real collision can be too fast to stay in that state, and can eject electrons, and in a solid the neighbours change the last few eV.", "method": "All-electron calculations in PySCF, spin-unrestricted, with scalar relativity (spin-free X2C), Gaussian nuclei, density fitting and no spin–orbit coupling. The basis is Dyall's uncontracted all-electron triple-zeta one, to which we added even-tempered diffuse functions, and d and f functions in its gaps. It has no counterpoise correction. Of the functionals, r²SCAN is the main one, and only ωB97M-V has a term for dispersion.", "search": "At each distance r²SCAN searched the spins and the numbers of filled σ, π, δ and φ orbitals, in the like double-zeta basis, with real orbitals and the symmetry C2v. It moved one electron at a time, tried the neighbouring distances' configurations and orbitals, and tried opposite spins on the two atoms. The other methods ranked up to twelve of its configurations within 2 eV of its lowest, in that basis. Its own lowest few and each of theirs were then run in the triple-zeta basis, where each method gives its lowest. They all start from r²SCAN's orbitals, so they can miss a state that it puts higher or lacks, as where Hartree–Fock would part the two spins further, or slide into another of the same symmetry. No solution's stability was tested, so one may be a saddle point, and too high. For each free atom, up to eight within 2 eV were run in every method. A d-block atom was also run from every high-spin filling of its s and d orbitals, and of their hybrids. Under about 100 eV, Hartree–Fock then made a like search of its own for the pair, and gives the lower of its two results. MP2 and CCSD(T) weren't run on that search's states.", "correlated_methods": "CCSD(T) is unrestricted MP2 in the triple-zeta basis, plus the difference between CCSD(T) and MP2 in the double-zeta one, without its highest empty orbitals. For the pair it's the lowest over the configurations that are lowest in r²SCAN, ωB97M-V or MP2. A run with an amplitude over 0.6 has broken down, and isn't counted, for the pair or for an atom. CCSD(T) also needs the same Hartree–Fock determinant in both bases. So under 100 eV it isn't given where a jump in the difference between their MP2 correlation energies suggests otherwise, as at about 0.2% of points. MP2 and CCSD(T) correlate the outer 36 of the 74 electrons, and are given only at distances where a gap still lies between those and the rest. In MP2 tests of four heavy pairs that freeze shallow shells, that raised the repulsion by up to 4% at 20 to 110 eV, and by up to 16% at a few eV.", "formulas": "ZBL, Kr–C and Molière aren't calculations of this pair. They're the general screened Coulomb formulas that simulators of sputtering and implantation use, with the last two on Firsov's screening length, as in SDTrimSP's manual (Mutzke et al., report IPP 2019-02).", "numerical_checks": "A sample of 89 pairs was searched again, about twice as widely. Atoms with open d shells are the hardest to search, and there is one such atom in 39 of those pairs, and two in 14. Of the sample's 1845 distances, the second search was over 0.05 eV lower at 5 (at worst by 0.08 eV, for Mg–La at 2.2 Å, or 4% of its energy of 2.11 eV), and the first at 4 (at worst by 0.12 eV, for Br–Zr at 2 Å, or 7.1% of its energy of -1.67 eV). At 24 test geometries of 12 pairs, a much finer grid, exact integrals on the same density, and dropping fewer nearly dependent functions each moved r²SCAN's repulsion by at most 0.004 eV, and at most 0.7%.", "lab_check": "This sort of pair hasn't been checked against measurements, which we have only for pairs of noble gases. Pairs of noble gases missed our check against 26 curves of 14 pairs, which were fitted to the scattering of fast beams between 1954 and 1974, and mostly come from one review (Leonas, Sov. Phys. Usp. 15, 266 (1973)). At the middles of those curves, from 0.4 to 78 eV, r²SCAN's closest approach is off by a mean 5.4% (the mark was 5%, the signed mean is +3.7% and the worst 13%), CCSD(T)'s by 5.4% and the ZBL formula's by 9.7%. In its changes between pairs, of a mean 0.61 Å, r²SCAN is off by 21% (the mark was a third), with the right sign in 219 of the 222 over 0.1 Å.", "doubts": ["CCSD(T) puts the free V atom's configuration that is lowest in r²SCAN 0.3 eV over another. So the two methods' curves end in unlike atoms, and r²SCAN's last few eV are less sure, as are the formulas' errors against them.", "Some of these results are doubtful; see the notes after them."], "free_atoms_in_r²SCAN": {"V": {"spin": 5, "highest_filled_level_eV": -2.8, "spin_in_other_methods": {"ωB97M-V": 3, "Hartree–Fock": 3, "CCSD(T)": 3}}, "Sb": {"spin": 3, "highest_filled_level_eV": -5.83}}, "energies_eV": [{"distance_Å": 0.25, "r²SCAN": 11839.6, "LDA": 11811.5, "PBE0": 11834.2, "ωB97M-V": 11839.8, "Hartree–Fock": 11860.4, "MP2": 11849.9, "ZBL": 11864.7, "Kr–C": 11479.1, "Molière": 11558.8}, {"distance_Å": 0.3, "r²SCAN": 7616.3, "LDA": 7594.9, "PBE0": 7611.9, "ωB97M-V": 7616.2, "Hartree–Fock": 7628.2, "MP2": 7621.2, "CCSD(T)": 7622.2, "ZBL": 7661.0, "Kr–C": 7444.4, "Molière": 7784.5}, {"distance_Å": 0.35, "r²SCAN": 5135.7, "LDA": 5117.7, "PBE0": 5132.0, "ωB97M-V": 5135.3, "Hartree–Fock": 5145.5, "MP2": 5138.3, "CCSD(T)": 5139.3, "ZBL": 5165.7, "Kr–C": 5029.3, "Molière": 5484.8}, {"distance_Å": 0.4, "r²SCAN": 3599.3, "LDA": 3583.3, "PBE0": 3596.3, "ωB97M-V": 3599.2, "Hartree–Fock": 3608.8, "MP2": 3602.6, "CCSD(T)": 3603.2, "ZBL": 3603.0, "Kr–C": 3505.9, "Molière": 3988.4}, {"distance_Å": 0.45, "r²SCAN": 2610.6, "LDA": 2597.0, "PBE0": 2608.4, "ωB97M-V": 2611.1, "Hartree–Fock": 2620.1, "MP2": 2613.9, "CCSD(T)": 2615.0, "ZBL": 2582.3, "Kr–C": 2506.4, "Molière": 2966.6}, {"distance_Å": 0.5, "r²SCAN": 1934.9, "LDA": 1922.9, "PBE0": 1933.2, "ωB97M-V": 1935.3, "Hartree–Fock": 1945.3, "MP2": 1937.5, "CCSD(T)": 1938.8, "ZBL": 1892.2, "Kr–C": 1829.7, "Molière": 2243.7}, {"distance_Å": 0.6, "r²SCAN": 1061.2, "LDA": 1052.2, "PBE0": 1059.8, "ωB97M-V": 1061.7, "Hartree–Fock": 1069.4, "MP2": 1062.3, "CCSD(T)": 1063.5, "ZBL": 1070.3, "Kr–C": 1025.6, "Molière": 1329.5}, {"distance_Å": 0.7, "r²SCAN": 613.1, "LDA": 605.9, "PBE0": 612.3, "ωB97M-V": 613.7, "Hartree–Fock": 621.3, "MP2": 613.3, "CCSD(T)": 615.0, "ZBL": 637.9, "Kr–C": 605.8, "Molière": 813.7}, {"distance_Å": 0.8, "r²SCAN": 379.8, "LDA": 374.0, "PBE0": 379.3, "ωB97M-V": 380.4, "Hartree–Fock": 387.9, "MP2": 379.3, "CCSD(T)": 381.2, "ZBL": 395.2, "Kr–C": 372.0, "Molière": 509.1}, {"distance_Å": 0.9, "r²SCAN": 248.4, "LDA": 243.4, "PBE0": 248.0, "ωB97M-V": 248.7, "Hartree–Fock": 255.8, "MP2": 247.3, "CCSD(T)": 249.1, "ZBL": 252.4, "Kr–C": 235.2, "Molière": 323.8}, {"distance_Å": 1.0, "r²SCAN": 166.3, "LDA": 161.5, "PBE0": 165.9, "ωB97M-V": 166.4, "Hartree–Fock": 173.9, "MP2": 165.1, "CCSD(T)": 166.9, "ZBL": 165.2, "Kr–C": 152.0, "Molière": 208.5}, {"distance_Å": 1.1, "r²SCAN": 111.4, "LDA": 106.8, "PBE0": 111.1, "ωB97M-V": 111.4, "Hartree–Fock": 117.7, "MP2": 109.9, "CCSD(T)": 111.7, "ZBL": 110.5, "Kr–C": 99.92, "Molière": 135.7}, {"distance_Å": 1.2, "r²SCAN": 73.11, "LDA": 69.77, "PBE0": 73.3, "ωB97M-V": 73.74, "Hartree–Fock": 78.88, "MP2": 72.17, "CCSD(T)": 73.91, "ZBL": 75.31, "Kr–C": 66.53, "Molière": 89.02}, {"distance_Å": 1.3, "r²SCAN": 47.81, "LDA": 44.79, "PBE0": 48.07, "ωB97M-V": 48.37, "Hartree–Fock": 53.23, "MP2": 47.16, "CCSD(T)": 48.45, "ZBL": 52.2, "Kr–C": 44.75, "Molière": 58.81}, {"distance_Å": 1.4, "r²SCAN": 31.13, "LDA": 28.63, "PBE0": 31.45, "ωB97M-V": 31.78, "Hartree–Fock": 36.37, "MP2": 31.02, "CCSD(T)": 31.69, "ZBL": 36.76, "Kr–C": 30.34, "Molière": 39.09}, {"distance_Å": 1.5, "r²SCAN": 19.99, "LDA": 17.8, "PBE0": 20.32, "ωB97M-V": 20.67, "Hartree–Fock": 24.93, "MP2": 19.93, "CCSD(T)": 20.54, "ZBL": 26.26, "Kr–C": 20.71, "Molière": 26.11}, {"distance_Å": 1.6, "r²SCAN": 12.62, "LDA": 10.62, "PBE0": 12.95, "ωB97M-V": 13.25, "Hartree–Fock": 17.28, "MP2": 12.64, "CCSD(T)": 13.13, "ZBL": 19.0, "Kr–C": 14.21, "Molière": 17.52}, {"distance_Å": 1.8, "r²SCAN": 4.354, "LDA": 2.395, "PBE0": 4.603, "ωB97M-V": 4.717, "Hartree–Fock": 8.506, "MP2": 4.572, "CCSD(T)": 4.559, "ZBL": 10.31, "Kr–C": 6.782, "Molière": 7.977}, {"distance_Å": 2.0, "r²SCAN": 0.217, "LDA": -1.478, "PBE0": 0.474, "ωB97M-V": 0.622, "Hartree–Fock": 3.874, "MP2": 0.797, "CCSD(T)": 0.44, "ZBL": 5.816, "Kr–C": 3.281, "Molière": 3.678}, {"distance_Å": 2.2, "r²SCAN": -1.484, "LDA": -2.89, "PBE0": -1.255, "ωB97M-V": -1.102, "Hartree–Fock": 1.595, "MP2": -0.85, "CCSD(T)": -1.188, "ZBL": 3.386, "Kr–C": 1.604, "Molière": 1.713}, {"distance_Å": 2.4, "r²SCAN": -2.05, "LDA": -3.167, "PBE0": -1.852, "ωB97M-V": -1.703, "Hartree–Fock": 0.313, "MP2": -0.929, "CCSD(T)": -1.477, "ZBL": 2.02, "Kr–C": 0.791, "Molière": 0.804}], "closest_approach": {"about": "The turning point of a head-on collision with that energy in the centre-of-mass frame, by interpolating each method's energies.", "values": [{"energy_eV": 1, "distance_Å": {"r²SCAN": 1.946, "LDA": 1.855, "PBE0": 1.962, "ωB97M-V": 1.972, "Hartree–Fock": 2.27, "MP2": 1.984, "CCSD(T)": 1.959, "ZBL": 2.684, "Kr–C": 2.333, "Molière": 2.342}, "formulas'_errors_in_%_of_r²SCAN's_distance": {"ZBL": 37.9, "Kr–C": 19.9, "Molière": 20.4}, "of_the_methods_but_Hartree–Fock": {"spread_in_%_of_r²SCAN's_distance": 6.6, "against_ZBL": "all stop the atoms closer together"}}, {"energy_eV": 3, "distance_Å": {"r²SCAN": 1.85, "LDA": 1.779, "PBE0": 1.861, "ωB97M-V": 1.866, "Hartree–Fock": 2.063, "MP2": 1.865, "CCSD(T)": 1.858, "ZBL": 2.246, "Kr–C": 2.025, "Molière": 2.053}, "formulas'_errors_in_%_of_r²SCAN's_distance": {"ZBL": 21.4, "Kr–C": 9.4, "Molière": 11.0}, "of_the_methods_but_Hartree–Fock": {"spread_in_%_of_r²SCAN's_distance": 4.7, "against_ZBL": "all stop the atoms closer together"}}, {"energy_eV": 10, "distance_Å": {"r²SCAN": 1.649, "LDA": 1.611, "PBE0": 1.655, "ωB97M-V": 1.66, "Hartree–Fock": 1.755, "MP2": 1.65, "CCSD(T)": 1.657, "ZBL": 1.81, "Kr–C": 1.695, "Molière": 1.742}, "formulas'_errors_in_%_of_r²SCAN's_distance": {"ZBL": 9.8, "Kr–C": 2.8, "Molière": 5.7}, "of_the_methods_but_Hartree–Fock": {"spread_in_%_of_r²SCAN's_distance": 3.0, "against_ZBL": "all stop the atoms closer together"}}, {"energy_eV": 30, "distance_Å": {"r²SCAN": 1.409, "LDA": 1.39, "PBE0": 1.411, "ωB97M-V": 1.414, "Hartree–Fock": 1.451, "MP2": 1.408, "CCSD(T)": 1.413, "ZBL": 1.46, "Kr–C": 1.403, "Molière": 1.465}, "formulas'_errors_in_%_of_r²SCAN's_distance": {"ZBL": 3.6, "Kr–C": -0.4, "Molière": 4.0}, "of_the_methods_but_Hartree–Fock": {"spread_in_%_of_r²SCAN's_distance": 1.7, "against_ZBL": "all stop the atoms closer together"}}, {"energy_eV": 100, "distance_Å": {"r²SCAN": 1.126, "LDA": 1.116, "PBE0": 1.126, "ωB97M-V": 1.126, "Hartree–Fock": 1.141, "MP2": 1.123, "CCSD(T)": 1.127, "ZBL": 1.126, "Kr–C": 1.1, "Molière": 1.172}, "formulas'_errors_in_%_of_r²SCAN's_distance": {"ZBL": 0.0, "Kr–C": -2.3, "Molière": 4.1}, "of_the_methods_but_Hartree–Fock": {"spread_in_%_of_r²SCAN's_distance": 1.0, "against_ZBL": "they disagree on the sign"}}, {"energy_eV": 300, "distance_Å": {"r²SCAN": 0.855, "LDA": 0.85, "PBE0": 0.854, "ωB97M-V": 0.855, "Hartree–Fock": 0.861, "MP2": 0.854, "CCSD(T)": 0.855, "ZBL": 0.861, "Kr–C": 0.846, "Molière": 0.917}, "formulas'_errors_in_%_of_r²SCAN's_distance": {"ZBL": 0.7, "Kr–C": -1.0, "Molière": 7.3}, "of_the_methods_but_Hartree–Fock": {"spread_in_%_of_r²SCAN's_distance": 0.6, "against_ZBL": "all stop the atoms closer together"}}, {"energy_eV": 1000, "distance_Å": {"r²SCAN": 0.61, "LDA": 0.609, "PBE0": 0.61, "ωB97M-V": 0.611, "Hartree–Fock": 0.612, "MP2": 0.611, "CCSD(T)": 0.611, "ZBL": 0.613, "Kr–C": 0.605, "Molière": 0.657}, "formulas'_errors_in_%_of_r²SCAN's_distance": {"ZBL": 0.4, "Kr–C": -1.0, "Molière": 7.7}, "of_the_methods_but_Hartree–Fock": {"spread_in_%_of_r²SCAN's_distance": 0.3, "against_ZBL": "all stop the atoms closer together"}}, {"energy_eV": 3000, "distance_Å": {"r²SCAN": 0.4278, "LDA": 0.4271, "PBE0": 0.4277, "ωB97M-V": 0.4279, "Hartree–Fock": 0.4283, "MP2": 0.428, "CCSD(T)": 0.4281, "ZBL": 0.427, "Kr–C": 0.4228, "Molière": 0.4481}, "formulas'_errors_in_%_of_r²SCAN's_distance": {"ZBL": -0.2, "Kr–C": -1.2, "Molière": 4.7}, "of_the_methods_but_Hartree–Fock": {"spread_in_%_of_r²SCAN's_distance": 0.2, "against_ZBL": "all stop the atoms farther apart"}}]}, "momentum_transfer_cross_section": {"about": "The classical scattering integral of 1 − cos θ over the impact area, at that energy in the centre-of-mass frame, by our own quadrature. A calculated curve counts only where it's positive, so the pair's attraction is left out. The nuclear stopping is the energy that the moving atom loses to one at rest, integrated over the impact area, and so is that area times half its loss in a head-on collision. It's for the elements' mean masses, and leaves out electronic stopping.", "values": [{"energy_eV": 100, "area_Å²": {"r²SCAN": 4.62, "LDA": 4.55, "PBE0": 4.63, "ωB97M-V": 4.64, "Hartree–Fock": 4.76, "MP2": 4.6, "CCSD(T)": 4.64, "ZBL": 4.66, "Kr–C": 4.42, "Molière": 4.95}, "formulas'_errors_in_%_of_r²SCAN's_area": {"ZBL": 0.7, "Kr–C": -4.4, "Molière": 7.0}, "nuclear_stopping": {"V on Sb": {"energy_in_the_laboratory_eV": 142, "eV_Å²": {"r²SCAN": 273.0, "ZBL": 275.0}}, "Sb on V": {"energy_in_the_laboratory_eV": 339, "eV_Å²": {"r²SCAN": 652.0, "ZBL": 657.0}}}}, {"energy_eV": 300, "area_Å²": {"r²SCAN": 2.82, "LDA": 2.79, "PBE0": 2.82, "ωB97M-V": 2.82, "Hartree–Fock": 2.86, "MP2": 2.81, "CCSD(T)": 2.82, "ZBL": 2.8, "Kr–C": 2.7, "Molière": 3.13}, "formulas'_errors_in_%_of_r²SCAN's_area": {"ZBL": -0.8, "Kr–C": -4.2, "Molière": 11.2}, "nuclear_stopping": {"V on Sb": {"energy_in_the_laboratory_eV": 426, "eV_Å²": {"r²SCAN": 499.0, "ZBL": 495.0}}, "Sb on V": {"energy_in_the_laboratory_eV": 1017, "eV_Å²": {"r²SCAN": 1190.0, "ZBL": 1180.0}}}}, {"energy_eV": 1000, "area_Å²": {"r²SCAN": 1.45, "LDA": 1.44, "PBE0": 1.45, "ωB97M-V": 1.45, "Hartree–Fock": 1.46, "MP2": 1.45, "CCSD(T)": 1.46, "ZBL": 1.47, "Kr–C": 1.43, "Molière": 1.7}, "formulas'_errors_in_%_of_r²SCAN's_area": {"ZBL": 1.4, "Kr–C": -1.3, "Molière": 17.1}, "nuclear_stopping": {"V on Sb": {"energy_in_the_laboratory_eV": 1418, "eV_Å²": {"r²SCAN": 857.0, "ZBL": 870.0}}, "Sb on V": {"energy_in_the_laboratory_eV": 3390, "eV_Å²": {"r²SCAN": 2050.0, "ZBL": 2080.0}}}}, {"energy_eV": 3000, "area_Å²": {"r²SCAN": 0.754, "LDA": 0.752, "PBE0": 0.754, "ωB97M-V": 0.755, "Hartree–Fock": 0.756, "MP2": 0.755, "CCSD(T)": 0.755, "ZBL": 0.749, "Kr–C": 0.733, "Molière": 0.849}, "formulas'_errors_in_%_of_r²SCAN's_area": {"ZBL": -0.7, "Kr–C": -2.9, "Molière": 12.6}, "nuclear_stopping": {"V on Sb": {"energy_in_the_laboratory_eV": 4255, "eV_Å²": {"r²SCAN": 1340.0, "ZBL": 1330.0}}, "Sb on V": {"energy_in_the_laboratory_eV": 10171, "eV_Å²": {"r²SCAN": 3190.0, "ZBL": 3170.0}}}}]}, "electronic_states": {"about": "In r²SCAN. The screening is the energy as a share of the bare nuclei's repulsion. The spin is the excess of electrons with one spin over those with the other, or 2S. Where S² is well over S(S + 1), the determinant mixes several spin states, and its spin needn't be the true ground state's. Other methods' spins are given where their lowest configuration's differs. A dipole is positive if the second atom's end is. The next configuration's energy is over the lowest's, and is given only where one that was run lies within 1 eV. It has to differ in its numbers of σ, π, δ or φ electrons, or of doubly filled orbitals.", "values": [{"distance_Å": 0.25, "screening": 0.175, "electrons": "30 σ, 29 π, 12 δ, 3 φ", "spin": 2, "S²": 2.0, "highest_filled_level_eV": -2.83, "dipole_D": 0.21, "starts_tried": 23}, {"distance_Å": 0.3, "screening": 0.135, "electrons": "30 σ, 31 π, 12 δ, 1 φ", "spin": 2, "S²": 2.38, "highest_filled_level_eV": -5.36, "dipole_D": 1.99, "next_configuration_eV": 0.12, "starts_tried": 14}, {"distance_Å": 0.35, "screening": 0.106, "electrons": "30 σ, 32 π, 12 δ", "spin": 0, "S²": 0.0, "highest_filled_level_eV": -5.46, "dipole_D": 2.01, "starts_tried": 8}, {"distance_Å": 0.4, "screening": 0.0852, "electrons": "30 σ, 32 π, 12 δ", "spin": 0, "S²": 0.35, "highest_filled_level_eV": -5.41, "dipole_D": 0.77, "next_configuration_eV": 0.82, "starts_tried": 6}, {"distance_Å": 0.45, "screening": 0.0696, "electrons": "30 σ, 32 π, 12 δ", "spin": 2, "S²": 2.02, "highest_filled_level_eV": -5.29, "dipole_D": -0.08, "starts_tried": 10}, {"distance_Å": 0.5, "screening": 0.0573, "electrons": "30 σ, 32 π, 12 δ", "spin": 0, "S²": 0.0, "highest_filled_level_eV": -5.57, "dipole_D": -4.81, "next_configuration_eV": 0.96, "starts_tried": 8}, {"distance_Å": 0.6, "screening": 0.0377, "electrons": "30 σ, 32 π, 12 δ", "spin": 0, "S²": 0.0, "highest_filled_level_eV": -4.46, "dipole_D": -3.7, "starts_tried": 8}, {"distance_Å": 0.7, "screening": 0.0254, "electrons": "30 σ, 32 π, 12 δ", "spin": 0, "S²": 0.0, "highest_filled_level_eV": -4.6, "dipole_D": -2.93, "starts_tried": 10}, {"distance_Å": 0.8, "screening": 0.018, "electrons": "30 σ, 32 π, 12 δ", "spin": 0, "S²": 0.0, "highest_filled_level_eV": -4.93, "dipole_D": -3.17, "starts_tried": 10}, {"distance_Å": 0.9, "screening": 0.0132, "electrons": "30 σ, 32 π, 12 δ", "spin": 0, "S²": 0.0, "highest_filled_level_eV": -5.03, "dipole_D": -4.42, "starts_tried": 12}, {"distance_Å": 1.0, "screening": 0.00985, "electrons": "30 σ, 32 π, 12 δ", "spin": 0, "S²": 0.0, "highest_filled_level_eV": -4.89, "dipole_D": -5.15, "starts_tried": 17}, {"distance_Å": 1.1, "screening": 0.00725, "electrons": "30 σ, 32 π, 12 δ", "spin": 0, "S²": 0.0, "highest_filled_level_eV": -3.54, "dipole_D": -4.39, "spin_in_other_methods": {"Hartree–Fock": 4}, "next_configuration_eV": 0.06, "starts_tried": 20}, {"distance_Å": 1.2, "screening": 0.00519, "electrons": "31 σ, 33 π, 10 δ", "spin": 4, "S²": 6.09, "highest_filled_level_eV": -4.2, "dipole_D": -1.7, "spin_in_other_methods": {"LDA": 2, "MP2": 2}, "next_configuration_eV": 0.34, "starts_tried": 30}, {"distance_Å": 1.3, "screening": 0.00368, "electrons": "31 σ, 33 π, 10 δ", "spin": 4, "S²": 6.06, "highest_filled_level_eV": -3.72, "dipole_D": -1.54, "spin_in_other_methods": {"LDA": 2, "MP2": 0}, "next_configuration_eV": 0.3, "starts_tried": 35}, {"distance_Å": 1.4, "screening": 0.00258, "electrons": "32 σ, 32 π, 10 δ", "spin": 4, "S²": 6.1, "highest_filled_level_eV": -3.87, "dipole_D": -0.39, "spin_in_other_methods": {"LDA": 2, "ωB97M-V": 2, "CCSD(T)": 2}, "next_configuration_eV": 0.35, "starts_tried": 31}, {"distance_Å": 1.5, "screening": 0.00178, "electrons": "32 σ, 32 π, 10 δ", "spin": 4, "S²": 6.1, "highest_filled_level_eV": -4.29, "dipole_D": -1.19, "starts_tried": 32}, {"distance_Å": 1.6, "screening": 0.0012, "electrons": "32 σ, 32 π, 10 δ", "spin": 4, "S²": 6.11, "highest_filled_level_eV": -4.06, "dipole_D": -1.83, "next_configuration_eV": 0.72, "starts_tried": 34}, {"distance_Å": 1.8, "screening": 0.000464, "electrons": "33 σ, 32 π, 9 δ", "spin": 2, "S²": 2.13, "highest_filled_level_eV": -4.46, "dipole_D": -2.64, "spin_in_other_methods": {"MP2": 0}, "next_configuration_eV": 0.03, "starts_tried": 37}, {"distance_Å": 2.0, "screening": 2.57e-05, "electrons": "33 σ, 32 π, 9 δ", "spin": 2, "S²": 2.4, "highest_filled_level_eV": -4.86, "dipole_D": -3.48, "next_configuration_eV": 0.52, "starts_tried": 28}, {"distance_Å": 2.2, "screening": -0.000193, "electrons": "33 σ, 32 π, 9 δ", "spin": 2, "S²": 2.85, "highest_filled_level_eV": -4.97, "dipole_D": -3.9, "next_configuration_eV": 0.66, "starts_tried": 32}, {"distance_Å": 2.4, "screening": -0.000291, "electrons": "33 σ, 32 π, 9 δ", "spin": 2, "S²": 3.27, "highest_filled_level_eV": -4.82, "dipole_D": -4.05, "next_configuration_eV": 0.54, "starts_tried": 27}]}, "convergence_with_the_basis": [{"distance_Å": 0.45, "r²SCAN_eV": {"double_zeta": 2650.5, "triple_zeta": 2610.6, "quadruple_zeta": 2604.1}, "triple_over_quadruple_in_%": 0.2}, {"distance_Å": 0.9, "r²SCAN_eV": {"double_zeta": 254.3, "triple_zeta": 248.4, "quadruple_zeta": 247.6}, "triple_over_quadruple_in_%": 0.3}, {"distance_Å": 1.4, "r²SCAN_eV": {"double_zeta": 31.36, "triple_zeta": 31.13, "quadruple_zeta": 31.08}, "triple_over_quadruple_in_%": 0.2}, {"distance_Å": 1.8, "r²SCAN_eV": {"double_zeta": 4.311, "triple_zeta": 4.354, "quadruple_zeta": 4.332}, "triple_over_quadruple_in_%": 0.5}], "against_VASP": {"about": "How close VASP's PAW files can come. These are other runs than those above: r²SCAN without spin and with Fermi smearing of 0.3 eV, for the pair and its atoms, so that both codes treat spin and occupations alike. The values are free energies. VASP had its PBE-made files, a cubic box of 11 Å and the stated cutoff. Its error is against PySCF with all electrons, and includes those of its frozen cores, its overlapping spheres, its cutoff and its box, and that of PySCF's basis. The box's reached 3.5% in tests with Cs, at 3 eV. VASP's error is given as a percentage only where the all-electron repulsion is over 3 eV. A null is a run that didn't converge or finish, as VASP's may not where its spheres overlap far.", "values": [{"distance_Å": 0.9, "all_electrons_eV": 245.3, "VASP_eV": {"V and Sb at 400 eV": 22.5, "V_pv and Sb at 400 eV": 54.16, "V_sv_GW and Sb_sv_GW at 900 eV": 292.1}, "error_in_%": {"V and Sb at 400 eV": -90.8, "V_pv and Sb at 400 eV": -77.9, "V_sv_GW and Sb_sv_GW at 900 eV": 19.1}}, {"distance_Å": 1.0, "all_electrons_eV": 163.1, "VASP_eV": {"V and Sb at 400 eV": 18.54, "V_pv and Sb at 400 eV": 42.2, "V_sv_GW and Sb_sv_GW at 900 eV": 178.0}, "error_in_%": {"V and Sb at 400 eV": -88.6, "V_pv and Sb at 400 eV": -74.1, "V_sv_GW and Sb_sv_GW at 900 eV": 9.2}}, {"distance_Å": 1.1, "all_electrons_eV": 107.9, "VASP_eV": {"V and Sb at 400 eV": 16.76, "V_pv and Sb at 400 eV": 36.15, "V_sv_GW and Sb_sv_GW at 900 eV": 111.1}, "error_in_%": {"V and Sb at 400 eV": -84.5, "V_pv and Sb at 400 eV": -66.5, "V_sv_GW and Sb_sv_GW at 900 eV": 3.0}}, {"distance_Å": 1.2, "all_electrons_eV": 70.54, "VASP_eV": {"V and Sb at 400 eV": 15.52, "V_pv and Sb at 400 eV": 31.48, "V_sv_GW and Sb_sv_GW at 900 eV": 71.01}, "error_in_%": {"V and Sb at 400 eV": -78.0, "V_pv and Sb at 400 eV": -55.4, "V_sv_GW and Sb_sv_GW at 900 eV": 0.7}}, {"distance_Å": 1.3, "all_electrons_eV": 45.57, "VASP_eV": {"V and Sb at 400 eV": 13.96, "V_pv and Sb at 400 eV": 26.38, "V_sv_GW and Sb_sv_GW at 900 eV": 45.7}, "error_in_%": {"V and Sb at 400 eV": -69.4, "V_pv and Sb at 400 eV": -42.1, "V_sv_GW and Sb_sv_GW at 900 eV": 0.3}}, {"distance_Å": 1.4, "all_electrons_eV": 29.23, "VASP_eV": {"V and Sb at 400 eV": 11.83, "V_pv and Sb at 400 eV": 20.75, "V_sv_GW and Sb_sv_GW at 900 eV": 29.24}, "error_in_%": {"V and Sb at 400 eV": -59.5, "V_pv and Sb at 400 eV": -29.0, "V_sv_GW and Sb_sv_GW at 900 eV": 0.0}}, {"distance_Å": 1.5, "all_electrons_eV": 18.41, "VASP_eV": {"V and Sb at 400 eV": 9.222, "V_pv and Sb at 400 eV": 15.05, "V_sv_GW and Sb_sv_GW at 900 eV": 18.35}, "error_in_%": {"V and Sb at 400 eV": -49.9, "V_pv and Sb at 400 eV": -18.3, "V_sv_GW and Sb_sv_GW at 900 eV": -0.3}}, {"distance_Å": 1.6, "all_electrons_eV": 10.89, "VASP_eV": {"V and Sb at 400 eV": 6.373, "V_pv and Sb at 400 eV": 9.71, "V_sv_GW and Sb_sv_GW at 900 eV": 10.83}, "error_in_%": {"V and Sb at 400 eV": -41.5, "V_pv and Sb at 400 eV": -10.8, "V_sv_GW and Sb_sv_GW at 900 eV": -0.5}}, {"distance_Å": 1.8, "all_electrons_eV": 1.952, "VASP_eV": {"V and Sb at 400 eV": 1.041, "V_pv and Sb at 400 eV": 1.78, "V_sv_GW and Sb_sv_GW at 900 eV": 1.926}}, {"distance_Å": 2.0, "all_electrons_eV": -2.048, "VASP_eV": {"V and Sb at 400 eV": -2.259, "V_pv and Sb at 400 eV": -2.092, "V_sv_GW and Sb_sv_GW at 900 eV": -2.057}}, {"distance_Å": 2.2, "all_electrons_eV": -3.516, "VASP_eV": {"V and Sb at 400 eV": -3.584, "V_pv and Sb at 400 eV": -3.515, "V_sv_GW and Sb_sv_GW at 900 eV": -3.515}}]}, "notes_on_the_results": {"doubts": ["CCSD(T) gave no result at 0.25 Å, as it or its Hartree–Fock run didn't converge, or its frozen orbitals had no gap above them in the smaller basis.", "At 2.4 Å a coupled-cluster amplitude is over 0.25, so one determinant describes the pair poorly, and MP2 and CCSD(T) are less sure there."]}, "run_times": ["a free atom's levels in PySCF, in r²SCAN and then Hartree–Fock, to choose its frozen core, 2 runs (1 atoms): 5 to 17 s each on 16 vCPUs (AMD EPYC).", "all-electron runs of a free atom in PySCF: a search of its configurations in r²SCAN, and then LDA, PBE0, ωB97M-V, Hartree–Fock, MP2 and CCSD(T), 2 runs (1 atoms): 54 to 179 s each on 16 vCPUs (AMD EPYC).", "all-electron runs of the pair at each distance in PySCF: a search of its configurations in r²SCAN, and then LDA, PBE0, ωB97M-V, Hartree–Fock, MP2 and CCSD(T) (2 atoms): 7,848 s on 32 vCPUs (AMD EPYC).", "a search of the pair's configurations, in all-electron Hartree–Fock in PySCF (2 atoms): 3,409 s on 16 vCPUs (Intel Xeon).", "all-electron runs of a free atom in PySCF, from each high-spin filling of its s and d orbitals: r²SCAN, LDA, PBE0, ωB97M-V, Hartree–Fock, MP2 and CCSD(T) (1 atoms): 87 s on 16 vCPUs (Intel Xeon).", "all-electron r²SCAN single points without spin in PySCF, of the pair and its atoms (2 atoms): 162 s on 16 vCPUs (AMD EPYC)."]}